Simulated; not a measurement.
{"formula": "InAlAs2", "space_group": "I-42d", "property": "vacancy", "of": {"defect": "In vacancy", "charge": 0}, "method": {"name": "r²SCAN+rVV10 supercell, relaxed in a fixed cell", "program": "dft", "known_error": "In 25 pure metals the vacancy's energy was 0.3 eV from the measured one on average and up to 1.1 eV off, and five vacancies other than O's in compounds with a gap were 0.2 to 1.1 eV too low; no alloy or metallic compound was checked, and of magnetic compounds only two oxides, whose O vacancies were 0.3 and 0.9 eV too high."}, "notes": ["It is in a supercell of 64 atoms that repeats every 11.7 Å.", "In the compound the chemical potential of In is at most its element's, and wherever it is lower, the vacancy costs less by as much.", "Only the neutral defect was calculated, though in a crystal with a gap a charged one may cost less.", "The remaining notes are on the crystal's structure and ground state.", "The gap in r²SCAN+rVV10 is typically 20 to 30% too narrow, by our tests."], "structure": {"cell": {"a": 5.871, "c": 11.689}, "sites": [["In", "4a", 0, 0, 0], ["Al", "4b", 0, 0, 0.5], ["As", "8d", 0.2761, 0.25, 0.125]], "relaxed_in": "r²SCAN+rVV10", "starting_structure": "a calculated one from the Alexandria database"}, "values": {"formation_energy_with_its_atom_put_in_its_element_eV": 4.22, "the_same_with_no_atom_moved_eV": 4.31, "element_as": "fcc In (space group Fm-3m)", "change_of_net_moment_muB": 3.0}, "ground_state": {"method": "r²SCAN+rVV10", "program": "dft", "energy_above_hull_meV_per_atom": 0, "magnetic_order": "none"}, "notes_on_the_results": {"notes": ["Relaxing moves the nearest atoms: 4 As by 0.15 Å inwards.", "The crystal's gap in r²SCAN+rVV10 is 1.34 eV, and the vacancy leaves 3.0 empty states in it, about 0.3 eV above the valence band.", "A learned potential (PET-OMat) gave DFT its first guess, and found no other low minimum by pushing the atoms around this vacancy. Two further starting structures for DFT had a new bond between two of the vacancy's anions. Those gave no clearly lower form.", "The remaining notes are on the crystal's structure and ground state.", "An estimate puts this formula's other structure higher. It rests on a stored DFT result in the DFT code's r²SCAN, shifted by a fit to the scale of the DFT code's r²SCAN+rVV10. Only the shift depends on a structure that a learned potential relaxed."]}, "run_times": {"this_property": ["The learned potential PET-OMat, relaxations of a supercell with a vacancy (63 atoms, 1 defect position): 36 s on 16 vCPUs (AMD EPYC).", "r²SCAN+rVV10 relaxation in a fixed cell, 7 runs (9 k-points): from 34 s (63 atoms, 4 steps) to 3.7 min (63 atoms, spin-polarised, 6 steps) on 16 vCPUs (AMD EPYC), summing to 14 min.", "r²SCAN+rVV10 single point, 14 runs (63 atoms, spin-polarised): from 49 s to 2.0 min (both of those: 9 k-points) on 16 vCPUs (AMD EPYC), summing to 20 min.", "r²SCAN+rVV10 single point, 2 runs (8 atoms): 8 s (72 k-points) and 11 s (128 k-points) on 4 vCPUs (AMD EPYC).", "Together these used 9.1 vCPU-hours.", "Its runs, timed or not, include those on the perfect crystal, but not any shared ones behind its element's energy."]}}